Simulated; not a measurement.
{"formula": "Ca3MgNi14", "space_group": "R3m", "property": "orbital make-up of the electronic states", "method": {"name": "r²SCAN, with Löwdin's projections of the states", "program": "our DFT code", "known_error": "In our tests on 61 crystals, our DFT code and VASP agreed within 0.05 eV on a centre and 1 point on a share nine times in ten, but another choice of orbitals often changes a share by 10 to 60% of itself, and typically moves a centre by 0.1 eV, or by 0.3 for an early metal's d and 0.7 for a metal's p."}, "notes": ["Our DFT code projects the states on free atoms' orbitals, made orthogonal by Löwdin's method, and our own script averages over energy, so counts and shares are approximate.", "A shell's centre is the mean energy of the middle 80% of its filled states, over all its element's atoms, and its marks are the means around their 10% and 90% points. Its count includes its share of the bonds, so a formally empty shell has one too.", "Energies are from the Fermi level, and states are counted down to −12 eV. A shell may have gaps between its marks, so its centre is a mean and needn't be a level. Weight in a distant band can pull a mark far out, and the centre too.", "Densities of states are of both spins, and are converged to about 5%, except beside narrow peaks and in dips. Those at the Fermi level are averaged over about 0.1 eV, so beside a steep edge they take in its tail.", "The rest of the states lies in shells that aren't named, such as most elements' outer s, or in no orbital, as between the atoms. Most metals' empty p shells aren't projected on, so their neighbours' counts and shares take in part of that weight.", "The empty d shell of Ca is projected on for the shares, and not for the counts.", "The d shell of Ca is wide enough to take in part of the neighbours' states, so its weight at the Fermi level can be too high.", "The remaining notes are on the crystal's structure and ground state.", "r²SCAN can give a metal moments that are too large, or that the real one lacks, and can choose the wrong order."], "structure": {"cell": {"a": 4.893, "c": 35.291}, "sites": [["Ca", "3a", 0, 0, 0], ["Ca", "3a", 0, 0, 0.0983], ["Ca", "3a", 0, 0, 0.2034], ["Mg", "3a", 0, 0, 0.2978], ["Ni", "3a", 0, 0, 0.4279], ["Ni", "3a", 0, 0, 0.5384], ["Ni", "3a", 0, 0, 0.6495], ["Ni", "3a", 0, 0, 0.761], ["Ni", "3a", 0, 0, 0.8723], ["Ni", "9b", 0.166, 0.834, 0.3732], ["Ni", "9b", 0.1669, 0.8331, 0.4834], ["Ni", "9b", 0.1665, 0.8335, 0.5936]], "relaxed_in": "r²SCAN", "starting_structure": "a calculated one from the Materials Project"}, "values": {"filled_shells": {"Ni 3d": {"electrons_per_atom": 8.9, "centre_eV": -1.9, "lower_mark_eV": -3.5, "upper_mark_eV": -0.6}}, "states_at_the_fermi_level_per_eV_per_atom": 0.71, "mean_states_per_eV_per_atom_in_ranges_from_the_fermi_level": {"−1.5 to 0 eV": 1.95, "−0.3 to 0 eV": 0.89, "0 to 0.3 eV": 0.74, "0 to 1.5 eV": 0.54}, "shares_at_the_fermi_level_percent": {"Ni 3d": 81, "Ca 3d": 4, "the rest": 15}, "states_at_the_fermi_level_per_eV_per_atom_of_its_element": {"Ca 3d": 0.15, "Ni 3d": 0.74}}, "ground_state": {"method": "r²SCAN", "program": "our DFT code", "energy_above_hull_meV_per_atom": 0, "magnetic_order": "ferromagnetic"}, "notes_on_the_results": {"notes": ["Within 1.5 eV of the Fermi level the density of states, per eV and atom and averaged over about 0.1 eV, is highest (2.78) at −1.15 eV. Within 1.5 eV of the Fermi level it is lowest (0.34) at +0.95 eV."]}, "run_times": {"this_property": ["Our DFT code, r²SCAN single point with density of states, 2 runs (18 atoms, 9×9×9 k-mesh, 16×16×16 k-mesh for the density of states, spin-polarised): 16 to 20 min each on 16 vCPUs.", "Of these, the runs added for the analysis of the shells (methods run: r²SCAN) used 5.4 vCPU-hours.", "Of these, the runs added for the analysis of the Fermi level (methods run: r²SCAN) used 4.3 vCPU-hours.", "A calculation may also rest on runs that weren't added for it."]}}